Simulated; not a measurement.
{"formula": "La2MgPd3Sb4", "space_group": "P-4m2", "property": "relaxed structure and formation energy", "method": {"name": "r²SCAN", "program": "dft", "known_error": "On compounds other than oxides and halides in our tests, it missed measured formation enthalpies by 0.06 eV per atom and volumes by 1.6% on average. Its competing phases and elements may have used any of our builds. Put on one zero, their energies agreed within 0.13 meV per atom in nine of ten, but about one magnetic run in fifty ended in another state."}, "notes": ["A learned potential took the relaxation's first steps, and DFT finished it. No distortion of lower symmetry was looked for, except any that an order of spins or orbitals brings, so the crystal may be unstable against one.", "The values with spin–orbit coupling rest on a further run, with no atom moved. All the others leave it out.", "The hull is built from a list of measured and predicted phases of these elements, in the same method. Most of those were relaxed by a learned potential and then loosely by DFT, which in a few left the potential's cell as it was.", "In our tests the cohesive energies of 22 transition metals missed by 0.4 eV per atom on average, and a compound carries its elements' errors in proportion.", "The states at the Fermi level are averaged over about 0.1 eV.", "A label such as Pd1 counts that element's sites, in the structure's order.", "Our list of phases has no other structure of this formula, so none was compared."], "values": {"formation_energy_eV_per_atom": -0.91, "energy_above_hull_meV_per_atom": 75, "cohesive_energy_eV_per_atom": 4.12, "band_gap_eV": 0.0, "states_at_fermi_level_per_eV_per_atom": 0.28, "unenhanced_sommerfeld_coefficient_mJ_per_K2_per_mol_of_atoms": 0.67, "density_g_per_cm3": 7.76, "volume_Å3_per_atom": 23.7, "magnetic_order": "none", "formation_energy_with_spin_orbit_eV_per_atom": -0.906, "band_gap_with_spin_orbit_eV": 0.0, "states_at_fermi_level_with_spin_orbit_per_eV_per_atom": 0.28, "dimensions_of_bonding": 3, "is_polar": false, "nearest_neighbours_Å": {"Pd–Sb": 2.62, "Mg–Sb": 2.8, "La–Sb": 3.46}, "neighbours": {"La": "8 Sb (4 at 3.46 and 4 at 3.62 Å), 6 Pd (4 at 3.47 and 2 at 3.71 Å) and 2 Mg at 3.71 Å", "Mg": "4 Sb at 2.80 Å, 4 Pd at 3.21 Å and 4 La at 3.71 Å", "Pd1": "4 Sb at 2.80 Å, 4 Mg at 3.21 Å and 4 La at 3.71 Å", "Pd2": "5 Sb (1 at 2.62 and 4 at 2.71 Å) and 4 La at 3.47 Å", "Sb1 and Sb2": "4 Pd at 2.71 Å, 4 Sb at 3.21 Å and 4 La at 3.62 Å [distorted cuboctahedron]", "Sb3": "3 Pd (1 at 2.62 and 2 at 2.80 Å), 2 Mg at 2.80 Å and 4 La at 3.46 Å"}, "lowest_mixture_of_other_formulas": [{"formula": "LaPd2Sb2", "space_group": "P4/nmm", "share_of_atoms": 0.5, "formation_energy_eV_per_atom": -0.955, "structure_is_from": "the Materials Project"}, {"formula": "MgPdSb", "space_group": "F-43m", "share_of_atoms": 0.3, "formation_energy_eV_per_atom": -0.668, "structure_is_from": "the Materials Project"}, {"formula": "LaSb", "space_group": "Fm-3m", "share_of_atoms": 0.2, "formation_energy_eV_per_atom": -1.534, "structure_is_from": "the Materials Project"}], "energy_above_that_mixture_meV_per_atom": 75}, "structure": {"cell": {"a": 4.537, "c": 11.514}, "sites": [["La", "2g", 0, 0.5, 0.2549], ["Mg", "1a", 0, 0, 0], ["Pd", "1b", 0.5, 0.5, 0], ["Pd", "2g", 0, 0.5, 0.6295], ["Sb", "1c", 0.5, 0.5, 0.5], ["Sb", "1d", 0, 0, 0.5], ["Sb", "2g", 0, 0.5, 0.8569]], "relaxed_in": "r²SCAN", "before_relaxation": {"source": "a calculated one from the Alexandria database", "space_group": "P-4m2", "cell": {"a": 4.547, "c": 11.59}, "sites": [["La", "2g", 0, 0.5, 0.2538], ["Mg", "1a", 0, 0, 0], ["Pd", "1b", 0.5, 0.5, 0], ["Pd", "2g", 0, 0.5, 0.6305], ["Sb", "1c", 0.5, 0.5, 0.5], ["Sb", "1d", 0, 0, 0.5], ["Sb", "2g", 0, 0.5, 0.8565]]}}, "notes_on_the_results": {"notes": ["The formation energy is relative to double hcp La, hcp Mg, fcc Pd (ferromagnetic in r²SCAN, unlike the real metal; the moments lower that metal by about 10 meV per Pd atom) and rhombohedral Sb.", "No lower state came from starting with parallel spins.", "It has no gap, as the valence and conduction bands overlap, by at least 0.55 eV.", "With spin–orbit coupling it has no gap, as the valence and conduction bands overlap by at least 0.52 eV. Without it there is none, as they overlap by at least 0.55 eV. The two overlaps come from different k-points, so a change in them needn't all be the coupling's."]}, "run_times": {"relaxation_and_ground_state": ["The learned potential PET-MAD, first guess at the structure, which DFT may not use (10 atoms): 11 s on 4 vCPUs (AMD EPYC).", "r²SCAN single point, 5 runs (10 atoms): from 9 s (128 k-points, light settings) to 20 s (384 k-points) on 4 vCPUs (AMD EPYC), summing to 76 s.", "r²SCAN relaxation (10 atoms, 192 k-points, 7 steps): 18 s on 16 vCPUs (AMD EPYC).", "r²SCAN single point with band energies, 2 runs (10 atoms, 196 k-points): 13 s (bands at 93 k-points) and 22 s (bands at 290 k-points) on 16 vCPUs.", "r²SCAN single point with band energies, 2 runs (10 atoms, 196 k-points): 20 s (bands at 27 k-points) and 25 s (bands at 33 k-points) on 4 vCPUs (AMD EPYC).", "r²SCAN single point with density of states (10 atoms, 147 k-points, 1,176-point k-mesh for the density of states): 17 s on 16 vCPUs (AMD EPYC).", "r²SCAN+SOC single point with density of states (10 atoms, 147 k-points, 1,176-point k-mesh for the density of states): 52 s on 16 vCPUs (AMD EPYC).", "r²SCAN+SOC single point with band energies (10 atoms, 147 k-points, bands at 12 k-points): 21 s on 16 vCPUs (AMD EPYC).", "Together these used 47 vCPU-minutes."]}}